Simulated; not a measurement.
{"formula": "Ba2RhAu3In4", "space_group": "P-4m2", "property": "optical response and colour of a metal", "method": {"name": "r²SCAN", "program": "dft", "known_error": "In our tests on 21 metals, its reflectance near 633 nm missed the measured one by 4 percentage points in the median, but by 19 to 28 in copper, TiN and AuAl₂, and in an earlier test by 38 in VN."}, "notes": ["The spectrum is that of independent particles, without local fields or spin–orbit coupling. The free electrons' damping isn't calculated, but taken as 0.1 eV. The transitions between bands are smeared by 0.1 eV, and their lifetimes, which would smooth peaks and dips, are left out.", "A reflectance is a flat surface's at normal incidence, and the colour is that of its mirror reflection in daylight. They and ε are means over polarisations. The film is free-standing and has that mean ε, and the sunlight is AM1.5G. The sphere is far smaller than the wavelength, and a value for a range is a mean over photon energy.", "r²SCAN puts the filled d bands of Au too high, so any transitions from them begin too low, in a true metal by some tenths of an eV.", "The lowest plasmon is taken as the first energy at which ε₁ rises through zero with an ε₂ under 2, or under 5 if that zero is sharp. The strongest peak of energy loss can lie far higher. Over 8 eV ε₁ often grazes zero, so the plasmon can be many eV wide, and another zero could have counted. Its energy hasn't been tested against measurement."], "values": {"unscreened_plasma_energy_of_free_electrons_eV": 4.23, "least_unscreened_plasma_energy_over_polarisations_eV": 2.89, "polarisation_of_plasmon_and_onset": "across c", "lowest_plasmon_eV": 10.02, "interband_onset_eV": null, "reflectance_percent": {"450 nm": 54, "550 nm": 62, "633 nm": 65, "650 nm": 65}, "permittivity_at_633_nm": {"ε1": -10, "ε2": 15}, "interband_ε2": {"0.5 eV": 80, "0.75 eV": 48, "1 eV": 35, "1.25 eV": 21, "1.5 eV": 22, "2 eV": 14, "3 eV": 6.3, "5 eV": 5.6}, "plasmonic_quality_−ε1/ε2_at_633_nm": 0.69, "colour_CIELAB": {"L*": 83, "a*": 0, "b*": 6, "C*": 6}, "sunlight_absorbed_by_an_opaque_piece_percent": 35, "daylight_through_a_10_nm_film_percent": 34, "width_of_hyperbolic_range_eV": 0.0, "absorption_of_a_small_sphere_in_water_um2_per_um3": {"400 to 700 nm": 27, "700 to 1350 nm": 5.6}, "mean_interband_ε2_from_800_to_2500_nm": 38}, "structure": {"cell": {"a": 4.77, "c": 11.274}, "sites": [["Ba", "2g", 0, 0.5, 0.2389], ["Rh", "1a", 0, 0, 0], ["Au", "1b", 0.5, 0.5, 0], ["Au", "2g", 0, 0.5, 0.6363], ["In", "1c", 0.5, 0.5, 0.5], ["In", "1d", 0, 0, 0.5], ["In", "2g", 0, 0.5, 0.8847]], "relaxed_in": "r²SCAN", "starting_structure": "a calculated one from the Alexandria database"}, "ground_state": {"method": "r²SCAN", "program": "dft", "energy_above_hull_meV_per_atom": 62, "magnetic_order": "none"}, "notes_on_the_results": {"notes": ["The free electrons' plasma energy is 4.23 eV (4.8 across c and 2.9 along c). The plasmon is given for light polarised across c, where the crystal conducts best. With the transitions between bands, the lowest plasmon lies at 10.02 eV, where that polarisation's ε₁ rises through zero and ε₂, with the free electrons' part, is 1.4.", "For light polarised across c, the ε₂ of the transitions between bands is already over 1 at 0.3 eV, the lowest energy that is looked at, so no onset is given. A clear window, in which it stays under 1 just above the plasmon, is looked for only where the plasmon lies under 5 eV.", "At 633 nm, by axis, ε is −13 + 15i across c and −4.8 + 13i along c. Depending on the polarisation, it reflects 69% across c and 56% along c, a contrast of 14 points by the unrounded values.", "The absorption of a small sphere of it in water has no strong, clear peak between 0.5 and 5 eV, but rises to 74 μm² per μm³ by 5 eV. The sphere's plasmon needs ε₁ near −3.5 and a small ε₂.", "From 3.38 eV to 4.14 eV, ε₁ is negative for one polarisation and positive for another, and that is the widest of several such stretches. But to count as hyperbolic it has to be larger in size than ε₂ in both, and no such range is 0.05 eV wide. Within that stretch it comes nearest at 3.58 eV, where ε is −1.7 + 5.4i across c and 1.8 + 5.9i along c."]}, "run_times": {"this_property": ["r²SCAN single point with independent-particle optics (10 atoms, 256 k-points, 128-point k-mesh for the optics, 163 bands, k·p interpolation between the k-points): 6.5 min on 4 vCPUs (AMD EPYC)."]}}